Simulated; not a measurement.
{"formula": "MnNi9Cu2", "space_group": "P4/mmm", "property": "magnetic moments under pressure", "method": {"name": "r²SCAN, from cells of slightly less and more volume with the shape and atoms relaxed, at 0 K", "program": "dft", "known_error": "In our tests of r²SCAN on three strongly magnetic metals, the net moment's fall with pressure was within 12% of the measured one in two of them, but three times too small in YFe₂, and in 29 crystals whose d ln m/d ln V was 1 or more, another meta-GGA found no magnetic order in half, and typically differed by a factor of two in the rest."}, "notes": ["The remaining notes are on the crystal's structure and ground state.", "r²SCAN can give a metal moments that are too large, or that the real one lacks, and can choose the wrong order."], "values": {"log_moment_slope_with_log_volume": 0.81, "hydrostatic_bulk_modulus_GPa": 198}, "structure": {"cell": {"a": 3.514, "c": 10.547}, "sites": [["Mn", "1a", 0, 0, 0], ["Ni", "1c", 0.5, 0.5, 0], ["Ni", "2e", 0, 0.5, 0.5], ["Ni", "2h", 0.5, 0.5, 0.3345], ["Ni", "4i", 0, 0.5, 0.1698], ["Cu", "2g", 0, 0, 0.3357]], "relaxed_in": "r²SCAN", "starting_structure": "a calculated one from the Alexandria database"}, "ground_state": {"method": "r²SCAN", "program": "dft", "energy_above_hull_meV_per_atom": 38, "magnetic_order": "ferromagnetic"}, "notes_on_the_results": {"notes": ["With 2% less and more volume (steps of 0.02 in ln V), and the shape and atoms relaxed, in the same magnetic order, the pressure changes by +4.17 and −3.75 GPa, which is a bulk modulus of 198 GPa. Each 1% of volume changes a by 0.33% and c by 0.34%.", "The integral of the spin density's size, which is 0.88 μB per atom, changes by −1.49% when squeezed and by +1.74% when stretched, so d ln m/d ln V is 0.81. The net moment changes by −0.112 and +0.139 μB per formula unit."]}, "run_times": {"this_property": ["r²SCAN relaxation in a fixed cell, 5 runs (12 atoms, 726 k-points, spin-polarised): from 32 s (2 steps) to 56 s (3 steps) on 16 vCPUs (Intel Xeon), summing to 3.3 min."]}}